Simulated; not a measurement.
{"series": "Core levels after a step on bare monoclinic HfO₂(-111): WF₆ loses one F after another, the first as it arrives from the gas", "what_changes": "the number of ligands already lost", "about": "These values are gathered from the members' own records, and the series may have further members that aren't given here. A pair of members is compared in the methods that have both. The methods disagree on it if two put it in opposite orders, each by more than any stated margin, and it's otherwise too close to tell if one is within that margin. Signs are counted likewise. A percentage is null where the mean size is within the margin. Agreement between methods doesn't show that they're right.", "quantities": [{"quantity": "W 4f7/2 binding energy from the clean face's vacuum level, in eV", "methods_and_checks": ["Plane-wave PAW DFT in VASP 6.6.1, as the difference of total energies with and without a core hole, corrected on a surface for the hole's periodic images. Each functional takes the same structure, which r²SCAN+rVV10 in our DFT code relaxed, mostly from a learned potential's proposal. Each element's binding energies are tied to one measured line, so the functionals' agreement on their size shows little, and it's their changes between members that test them. The runs have a frozen core, and on our test molecules r²SCAN's 2p shifts of Al, Si, P and S were on average 6 to 7% larger than all-electron PySCF's, by up to 0.6 eV, and some metals' were off by as large a share or more. A small shift whose initial- and final-state parts nearly cancel can be off by a larger one. A member with unlike atoms of an element gives the sort that its note names. Unless the quantity names an element, that atom can be of another element from one member to the next, as the one that binds comes first. Outside metals each face has its own zero, its vacuum level, so a change of binding energy between faces includes that of their potentials, and spectra wouldn't show it as it stands. Members can differ in their site and coverage, and their own records have the known errors."], "members": [{"member": "0", "note": "4f7/2 of W in F5W, bonded to 5 F, and to 2 O of the surface; its own record has a doubt; its sort is unchecked against measurements. Its energy was slow to settle, probably as electrons drifted into a level that the hole pulls down, so every functional's value may include some or all of that transfer.", "r²SCAN": 42.44, "HSE06": 43.01, "PBEsol": 41.89}, {"member": "1", "note": "4f7/2 of W in F4W, bonded to 4 F, and to 2 O of the surface; its own record has a doubt; its sort is unchecked against measurements. Its energy was slow to settle, probably as electrons drifted into a level that the hole pulls down, so every functional's value may include some or all of that transfer.", "r²SCAN": 41.68, "HSE06": 42.14, "PBEsol": 41.18}], "agreement": {"margin": 0.1, "all methods": {"on_each_member's_sign": {"agree": 2, "disagree": 0}, "on_each_pair's_order": {"agree": 1, "disagree": 0}}, "HSE06 against r²SCAN": {"on_each_member's_sign": {"agree": 2, "disagree": 0}, "on_each_pair's_order": {"agree": 1, "disagree": 0}, "mean_difference": 0.515, "mean_absolute_difference_as_percent_of_the_mean_size": 1.2, "mean_absolute_difference_in_changes_between_members_as_percent_of_their_mean_size": 14.5}, "PBEsol against r²SCAN": {"on_each_member's_sign": {"agree": 2, "disagree": 0}, "on_each_pair's_order": {"agree": 1, "disagree": 0}, "mean_difference": -0.525, "mean_absolute_difference_as_percent_of_the_mean_size": 1.2, "mean_absolute_difference_in_changes_between_members_as_percent_of_their_mean_size": 6.6}}}, {"quantity": "F 1s binding energy from the clean face's vacuum level, in eV", "methods_and_checks": ["Plane-wave PAW DFT in VASP 6.6.1, as the difference of total energies with and without a core hole, corrected on a surface for the hole's periodic images. Each functional takes the same structure, which r²SCAN+rVV10 in our DFT code relaxed, mostly from a learned potential's proposal. Each element's binding energies are tied to one measured line, so the functionals' agreement on their size shows little, and it's their changes between members that test them. The runs have a frozen core, and on our test molecules r²SCAN's 2p shifts of Al, Si, P and S were on average 6 to 7% larger than all-electron PySCF's, by up to 0.6 eV, and some metals' were off by as large a share or more. A small shift whose initial- and final-state parts nearly cancel can be off by a larger one. A member with unlike atoms of an element gives the sort that its note names. Unless the quantity names an element, that atom can be of another element from one member to the next, as the one that binds comes first. Outside metals each face has its own zero, its vacuum level, so a change of binding energy between faces includes that of their potentials, and spectra wouldn't show it as it stands. Members can differ in their site and coverage, and their own records have the known errors."], "members": [{"member": "0", "note": "1s of F, bonded to 2 Hf of the surface; its sort is unchecked against measurements", "r²SCAN": 689.39, "HSE06": 689.29, "PBEsol": 689.42}, {"member": "1", "note": "1s of F, bonded to 2 Hf of the surface; the mean of 1 at 689.28 and 1 at 690.45 in r²SCAN; its own record has a doubt; its sort is unchecked against measurements", "r²SCAN": 689.86, "HSE06": 689.78, "PBEsol": 689.87}], "agreement": {"margin": 0.1, "all methods": {"on_each_member's_sign": {"agree": 2, "disagree": 0}, "on_each_pair's_order": {"agree": 1, "disagree": 0}}, "HSE06 against r²SCAN": {"on_each_member's_sign": {"agree": 2, "disagree": 0}, "on_each_pair's_order": {"agree": 1, "disagree": 0}, "mean_difference": -0.09, "mean_absolute_difference_as_percent_of_the_mean_size": 0.0, "mean_absolute_difference_in_changes_between_members_as_percent_of_their_mean_size": 4.3}, "PBEsol against r²SCAN": {"on_each_member's_sign": {"agree": 2, "disagree": 0}, "on_each_pair's_order": {"agree": 1, "disagree": 0}, "mean_difference": 0.02, "mean_absolute_difference_as_percent_of_the_mean_size": 0.0, "mean_absolute_difference_in_changes_between_members_as_percent_of_their_mean_size": 4.3}}}, {"quantity": "shift from the substrate's own line, of a surface atom that the species has changed, in eV", "methods_and_checks": ["Plane-wave PAW DFT in VASP 6.6.1, as the difference of total energies with and without a core hole, corrected on a surface for the hole's periodic images. Each functional takes the same structure, which r²SCAN+rVV10 in our DFT code relaxed, mostly from a learned potential's proposal. Each element's binding energies are tied to one measured line, so the functionals' agreement on their size shows little, and it's their changes between members that test them. The runs have a frozen core, and on our test molecules r²SCAN's 2p shifts of Al, Si, P and S were on average 6 to 7% larger than all-electron PySCF's, by up to 0.6 eV, and some metals' were off by as large a share or more. A small shift whose initial- and final-state parts nearly cancel can be off by a larger one. A member with unlike atoms of an element gives the sort that its note names. Unless the quantity names an element, that atom can be of another element from one member to the next, as the one that binds comes first. Outside metals each face has its own zero, its vacuum level, so a change of binding energy between faces includes that of their potentials, and spectra wouldn't show it as it stands. Members can differ in their site and coverage, and their own records have the known errors."], "members": [{"member": "0", "note": "1s of surface O bonded to 2 Hf, and to W of the species; its sort is unchecked against measurements", "r²SCAN": 0.82, "HSE06": 0.9, "PBEsol": 0.72}, {"member": "1", "note": "4f7/2 of surface Hf bonded to 6 O, and to F of the species; its own record has a doubt; its sort is unchecked against measurements", "r²SCAN": 0.23, "HSE06": 0.25, "PBEsol": 0.22}], "agreement": {"margin": 0.1, "all methods": {"on_each_member's_sign": {"agree": 2, "disagree": 0}, "on_each_pair's_order": {"agree": 1, "disagree": 0}}, "HSE06 against r²SCAN": {"on_each_member's_sign": {"agree": 2, "disagree": 0}, "on_each_pair's_order": {"agree": 1, "disagree": 0}, "mean_difference": 0.05, "mean_absolute_difference_as_percent_of_the_mean_size": 9.5, "mean_absolute_difference_in_changes_between_members_as_percent_of_their_mean_size": 10.2}, "PBEsol against r²SCAN": {"on_each_member's_sign": {"agree": 2, "disagree": 0}, "on_each_pair's_order": {"agree": 1, "disagree": 0}, "mean_difference": -0.055, "mean_absolute_difference_as_percent_of_the_mean_size": 10.5, "mean_absolute_difference_in_changes_between_members_as_percent_of_their_mean_size": 15.3}}}]}